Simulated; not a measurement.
{"formula": "Sc5Mg4Rh", "space_group": "P4/mmm", "property": "Bader charges", "method": {"name": "r²SCAN, with Bader's analysis of the density", "program": "our DFT code", "known_error": "In our tests on over 100 crystals, our DFT code's and VASP's mean charges of an element differed by 0.01 e in the median, and by about 0.3 e at most, in perchlorates, where our DFT code's match a calculation with all the electrons."}, "notes": ["Sites are numbered by element in the order of the structure's list, and are given only where an element's atoms differ by 0.05 e or more.", "A Bader charge is not an oxidation state: in a salt it's usually smaller, and in an alloy it also counts how the atoms share the space.", "Our own script averages the atoms' charges, and gives any maximum of the density on a bond between two like atoms of a non-metal or metalloid to those atoms.", "Electrons between the atoms, as in an electride, count as an atom's unless the density has a maximum there."], "caution": "The crystal's structure or ground state is in some doubt; see the notes after the results.", "structure": {"cell": {"a": 3.356, "c": 19.425}, "sites": [["Sc", "1a", 0, 0, 0], ["Sc", "2g", 0, 0, 0.21], ["Sc", "2g", 0, 0, 0.4223], ["Mg", "2h", 0.5, 0.5, 0.1049], ["Mg", "2h", 0.5, 0.5, 0.3141], ["Rh", "1d", 0.5, 0.5, 0.5]], "relaxed_in": "r²SCAN", "starting_structure": "a calculated one from the Alexandria database"}, "values": {"mean_charges_e": {"Sc": 1.01, "Mg": -0.62, "Rh": -2.58}, "charges_of_unlike_sites_e": {"Sc1": 0.76, "Sc2": 0.79, "Sc3": 1.36, "Mg1": -0.75, "Mg2": -0.49}, "mean_basin_volumes_Å3": {"Sc": 16.7, "Mg": 25.7, "Rh": 32.5}}, "ground_state": {"method": "r²SCAN", "program": "our DFT code", "energy_above_hull_meV_per_atom": 17, "magnetic_order": "ferrimagnetic", "kind_of_order_is_decided_in_this_method": false}, "notes_on_the_results": {"notes": ["The remaining notes are on the crystal's structure and ground state.", "The magnetic order is undecided, since the lowest states are too close to rank with confidence. DFT often gives a metal weak moments that the real one lacks, so this one's may not be real."]}, "run_times": {"this_property": ["Our DFT code, r²SCAN single point with Bader charges (10 atoms, 484 k-points, spin-polarised): 21 s on 16 vCPUs (AMD EPYC)."]}}